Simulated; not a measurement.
{"formula": "Pt2Si", "space_group": "I4/mmm", "property": "relaxed structure and ground state", "method": {"name": "r²SCANh", "program": "dft", "in_general": "The crystal is relaxed with density functional theory in a plane-wave PAW code, using r²SCANh, a hybrid of r²SCAN with a tenth of exact exchange, with spin. DFT starts from a learned potential's guess (PET-MAD or PET-OMat) where that lies near the starting structure, and from the starting structure too where the guess goes far. A few collinear magnetic orders are tried wherever a moment survives, and the relaxation keeps the starting symmetry unless such an order lowers it. All this is at 0 K, for perfectly ordered crystals, without zero-point energy, spin–orbit coupling, a Hubbard U or long-range dispersion forces. Here r²SCAN relaxes each crystal first and searches its magnetic orders. r²SCANh then relaxes it again on a coarser k-mesh, and its energy is corrected to the usual mesh by the change that r²SCAN shows between the two. That leaves an error of about 2 meV per atom in an insulator, and up to 20 in a metal. Where both functionals give a crystal no moments and a gap of over 0.15 eV, and r²SCAN shows that the coarser mesh displaces its structure, that is corrected in the same way."}, "notes": ["r²SCANh began from r²SCAN's result, and ran on a coarser k-mesh. Its energy is corrected to the usual mesh by the change that r²SCAN shows between the two, which in a metal leaves it uncertain by 5 to 20 meV per atom."], "structure": {"cell": {"a": 3.944, "c": 5.895}, "sites": [["Pt", "4d", 0, 0.5, 0.25], ["Si", "2a", 0, 0, 0]], "relaxed_in": "r²SCANh", "starting_structure": "a measured one from the Crystallography Open Database", "before_relaxation": {"space_group": "I4/mmm", "cell": {"a": 3.948, "c": 5.963}, "sites": [["Pt", "4d", 0, 0.5, 0.25], ["Si", "2a", 0, 0, 0]]}}, "values": {"volume_Å3_per_atom": 15.28, "density_g_per_cm3": 15.15, "formation_energy_eV_per_atom": -0.833, "band_gap_eV": 0.0, "magnetic_order": "none"}, "measured": ["Measured at an unlisted temperature: a = 3.948 Å and c = 5.963 Å (Zeitschrift für Metallkunde 69, 524, 1978; COD 1539010). The relaxed volume is 1.3% smaller."], "notes_on_the_results": {"notes": ["Relaxed Pt₂Si: space group I4/mmm, 3 atoms in the primitive cell, 15.28 Å³ per atom, 15.15 g/cm³", "Neighbours: Pt has 4 Si at 2.46 Å and 6 Pt (4 at 2.79 and 2 at 2.95 Å). Si has 8 Pt at 2.46 Å [cube]. The shortest Si–Si distance is 3.94 Å.", "Formation energy: −0.833 eV per atom, from fcc Pt (space group Fm-3m, ferromagnetic in the lowest state that our search found in r²SCANh, unlike the real metal) and Si (space group Fd-3m).", "Magnetism: no moments. No lower state with moments came from a search in r²SCAN, or from a start with high spins in r²SCANh.", "r²SCAN had relaxed the crystal to 15.44 Å³ per atom.", "Band gap (r²SCANh): none, so it is a metal."]}, "run_times": {"this_calculation": ["r²SCAN single point, 6 runs (3 atoms): from 3 s (8×8×8 k-mesh) to 6 s (17×17×17 k-mesh) on 4 vCPUs (AMD EPYC), summing to 29 s.", "r²SCAN relaxation (3 atoms, 800 k-points, 7 steps): 8 s on 4 vCPUs (AMD EPYC).", "r²SCAN relaxation (3 atoms, 17×17×17 k-mesh, 6 steps): 7 s on 16 vCPUs (AMD EPYC).", "r²SCANh single point, 3 runs (3 atoms, 8×8×8 k-mesh): from 19 s to 70 s (both of those: spin-polarised) on 16 vCPUs (AMD EPYC), summing to 1.9 min.", "r²SCANh relaxation (3 atoms, 8×8×8 k-mesh, 5 steps): 84 s on 16 vCPUs (AMD EPYC).", "Together these used 57 vCPU-minutes."]}}